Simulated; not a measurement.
{"formula": "Na2Sb5O3(SCN)2F9", "space_group": "P-1", "property": "relaxed structure and formation energy", "method": {"name": "r²SCAN+rVV10", "program": "dft", "known_error": "On layered crystals in our tests, it missed measured formation enthalpies by 0.08 eV per atom and volumes by 1.9% on average; but in 131 F-rich crystals, r²SCAN+rVV10, mostly without a U, made every volume smaller than the measured one, by 6% on average. Its competing phases and elements may have used any of our builds. Put on one zero, their energies agreed within 0.13 meV per atom in nine of ten, but about one magnetic run in fifty ended in another state."}, "notes": ["The values with spin–orbit coupling rest on a further run, with no atom moved. All the others leave it out.", "The hull is built from a list of measured and predicted phases of these elements, in the same method. Most of those were relaxed by a learned potential and then loosely by DFT, which in a few left the potential's cell as it was.", "A label such as Na1 counts that element's sites, in the structure's order.", "Our list of phases has no other structure of this formula, so none was compared.", "The gap in r²SCAN+rVV10 is typically 20 to 30% too narrow, by our tests."], "structure": {"cell": {"a": 6.926, "b": 9.351, "c": 13.028, "alpha": 74.77, "beta": 79.04, "gamma": 82.22}, "sites": [["Na", "2i", 0.1129, 0.2783, 0.0329], ["Na", "2i", 0.3287, 0.8536, 0.0777], ["Sb", "2i", 0.0339, 0.4325, 0.7655], ["Sb", "2i", 0.2273, 0.0785, 0.2945], ["Sb", "2i", 0.295, 0.0458, 0.7733], ["Sb", "2i", 0.4446, 0.6419, 0.882], ["Sb", "2i", 0.4528, 0.6566, 0.3576], ["C", "2i", 0.0426, 0.286, 0.5458], ["C", "2i", 0.2618, 0.7361, 0.6243], ["O", "2i", 0.2732, 0.2998, 0.7311], ["O", "2i", 0.4419, 0.8779, 0.3052], ["O", "2i", 0.5056, 0.8598, 0.7728], ["N", "2i", 0.0994, 0.7282, 0.3868], ["N", "2i", 0.2661, 0.6069, 0.6669], ["S", "2i", 0.2631, 0.9104, 0.566], ["S", "2i", 0.2452, 0.3019, 0.46], ["F", "2i", 0.0275, 0.7594, 0.1196], ["F", "2i", 0.1298, 0.4766, 0.8858], ["F", "2i", 0.1494, 0.2889, 0.205], ["F", "2i", 0.1809, 0.0298, 0.162], ["F", "2i", 0.1983, 0.7801, 0.9029], ["F", "2i", 0.3059, 0.5367, 0.0344], ["F", "2i", 0.3633, 0.0523, 0.913], ["F", "2i", 0.3832, 0.6435, 0.222], ["F", "2i", 0.4473, 0.2642, 0.0246]], "relaxed_in": "r²SCAN+rVV10", "before_relaxation": {"source": "a calculated one from the Materials Project", "space_group": "P-1", "cell": {"a": 7.15, "b": 9.553, "c": 13.666, "alpha": 74.1, "beta": 77.4, "gamma": 82.86}, "sites": [["Na", "2i", 0.1217, 0.2957, 0.0404], ["Na", "2i", 0.3354, 0.8571, 0.0857], ["Sb", "2i", 0.0407, 0.4275, 0.7636], ["Sb", "2i", 0.236, 0.0801, 0.2982], ["Sb", "2i", 0.2959, 0.0427, 0.7751], ["Sb", "2i", 0.4386, 0.6431, 0.8856], ["Sb", "2i", 0.4519, 0.6584, 0.358], ["C", "2i", 0.042, 0.2889, 0.5442], ["C", "2i", 0.2566, 0.7346, 0.6281], ["O", "2i", 0.2723, 0.2954, 0.729], ["O", "2i", 0.4458, 0.879, 0.3079], ["O", "2i", 0.4989, 0.8582, 0.7739], ["N", "2i", 0.1049, 0.7204, 0.3937], ["N", "2i", 0.268, 0.6053, 0.6647], ["S", "2i", 0.2464, 0.9081, 0.5774], ["S", "2i", 0.2478, 0.2979, 0.4653], ["F", "2i", 0.0407, 0.7602, 0.1259], ["F", "2i", 0.1302, 0.471, 0.8808], ["F", "2i", 0.1611, 0.2877, 0.2126], ["F", "2i", 0.1815, 0.0275, 0.1746], ["F", "2i", 0.1894, 0.7693, 0.9025], ["F", "2i", 0.3039, 0.526, 0.0335], ["F", "2i", 0.3599, 0.0506, 0.9102], ["F", "2i", 0.3879, 0.6428, 0.2275], ["F", "2i", 0.4627, 0.2591, 0.0253]]}}, "values": {"formation_energy_eV_per_atom": -1.688, "energy_above_hull_meV_per_atom": 78, "cohesive_energy_eV_per_atom": 4.24, "band_gap_eV": 3.4, "gap_is_direct": false, "least_direct_gap_eV": 3.46, "density_g_per_cm3": 4.13, "volume_Å3_per_atom": 15.92, "magnetic_order": "none", "formation_energy_with_spin_orbit_eV_per_atom": -1.679, "band_gap_with_spin_orbit_eV": 3.35, "least_direct_gap_with_spin_orbit_eV": 3.41, "dimensions_of_bonding": 2, "is_polar": false, "nearest_neighbours_Å": {"C–N": 1.18, "C–S": 1.61, "Sb–F": 1.96, "Sb–O": 1.98, "Na–F": 2.22}, "neighbours": {"Na1": "9 F (6 at 2.24 to 2.53 and 3 at 2.92 to 3.10 Å) [1 more F at 3.32 Å]", "Na2": "7 F (6 at 2.22 to 2.45 and 1 at 2.87 Å) [1 more F at 3.19 Å]", "Sb1": "3 F (1 at 1.97, 1 at 2.05 and 1 at 2.83 Å), 1 O at 1.99 Å and 1 N at 2.39 Å [1 more F at 3.03 Å]", "Sb2": "2 O at 1.98 and 2.22 Å and 2 F at 1.99 and 2.07 Å [SbO₂F₂, all to one side, with angles of 71 to 146°]", "Sb3": "2 F at 1.98 and 2.70 Å and 3 O (1 at 2.03, 1 at 2.11 and 1 at 2.28 Å) [1 more F at 3.05 Å]", "Sb4": "5 F (3 at 1.97 to 2.08, 1 at 2.44 and 1 at 2.82 Å) and 1 O at 2.20 Å [1 more F at 2.92 Å]", "Sb5": "1 F at 1.96 Å, 2 O at 2.00 and 2.06 Å and 1 N at 2.43 Å [SbFO₂N, all to one side, with angles of 75 to 148°; 1 more N at 2.97 Å]", "C1 and C2": "1 N at 1.18 to 1.19 Å and 1 S at 1.61 to 1.62 Å (N–C–S 176 to 178°)", "O1, O2 and O3": "3 Sb at 1.98 to 2.28 Å", "N1 and N2": "1 C at 1.18 to 1.19 Å and 1 Sb at 2.39 to 2.43 Å (C–N–Sb 137 to 142°)", "S1 and S2": "1 C at 1.61 to 1.62 Å", "F1 and F9": "1 Sb at 1.97 to 2.05 Å and 2 Na at 2.22 to 2.49 Å", "F2": "2 Sb at 1.97 and 2.82 Å and 2 Na at 2.29 and 2.96 Å", "F3": "2 Sb at 2.07 and 2.83 Å and 1 Na at 2.33 Å", "F4": "1 Sb at 1.99 Å and 2 Na at 2.24 and 2.53 Å", "F5": "2 Sb at 2.02 and 2.70 Å and 2 Na at 2.24 and 2.87 Å", "F6": "2 Sb at 2.08 and 2.44 Å (106° apart) and 1 Na at 2.92 Å", "F7": "1 Sb at 1.98 Å and 3 Na (1 at 2.44, 1 at 2.45 and 1 at 3.10 Å)", "F8": "1 Sb at 1.96 Å and 1 Na at 2.38 Å"}, "shortest_distances_of_other_pairs_Å": {"Sb–Sb": 3.38, "Na–Sb": 3.52, "Na–Na": 3.77}, "lowest_mixture_of_other_formulas": [{"formula": "NaSbF4", "space_group": "P2_1/c", "share_of_atoms": 0.27, "formation_energy_eV_per_atom": -2.718, "structure_is_from": "the Materials Project"}, {"formula": "Na3Sb5F18", "space_group": "P2_1/c", "share_of_atoms": 0.246, "formation_energy_eV_per_atom": -2.667, "structure_is_from": "the Materials Project"}, {"formula": "SbO2", "space_group": "C2/c", "share_of_atoms": 0.16, "formation_energy_eV_per_atom": -1.571, "structure_is_from": "the Materials Project"}, {"formula": "Sb2S3", "space_group": "Pnma", "share_of_atoms": 0.128, "formation_energy_eV_per_atom": -0.319, "structure_is_from": "the Materials Project"}, {"formula": "N2", "space_group": "P4_2/mnm", "share_of_atoms": 0.08, "formation_energy_eV_per_atom": -0.047, "structure_is_from": "the Materials Project"}, {"formula": "C", "share_of_atoms": 0.08}, {"formula": "Na2Sb(SO4)F3", "space_group": "Cmce", "share_of_atoms": 0.037, "formation_energy_eV_per_atom": -2.222, "structure_is_from": "the Materials Project"}], "energy_above_that_mixture_meV_per_atom": 78}, "notes_on_the_results": {"notes": ["DFT reaches this structure both by itself and after a learned potential has taken the relaxation's first steps. No distortion of lower symmetry was looked for, except any that an order of spins or orbitals brings, so the crystal may be unstable against one.", "Through its 9 F, Na1 shares edges with 4 Na and 6 Sb, and corners with 2 Sb. Through its 7 F, Na2 shares edges with 4 Na and 2 Sb, and corners with 4 Sb. Through its 1 to 3 O, 0 to 1 N and 1 to 5 F, each Sb shares edges with 0 to 4 Na and 0 to 3 Sb, and corners with 0 to 3 Na and 1 to 4 Sb (Sb–O/F–Sb 125 to 141°). That count leaves out C and S.", "The strongest bonds, judged by their lengths, form layers, and the shortest contact between those is C–S at 3.38 Å.", "The formation energy is relative to bcc Na, rhombohedral Sb, graphite, O₂ molecules, N₂ molecules, orthorhombic S₈ and F₂ molecules.", "The relaxed crystal is itself among the listed phases, one from the Materials Project, and the Materials Project or the COD lists a sample in its space group.", "No moments survive from a start with parallel spins.", "The band gap is indirect, from a point near k = (−0.19, 0.24, 0.46) to a point near k = (0.22, 0.42, 0.16). At their nearest, the two edges' k-points lie 0.28 Å⁻¹ apart. The least direct gap lies at a point near k = (−0.19, 0.32, 0.46). Here k is in the reciprocal axes of the conventional cell."]}, "run_times": {"relaxation_and_ground_state": ["The learned potential PET-MAD, first guess at the structure, which DFT may not use (50 atoms): 20 s on 4 vCPUs (Intel Xeon).", "r²SCAN+rVV10 single point, 3 runs (50 atoms): from 10 s (12 k-points) to 32 s (18 k-points, spin-polarised) on 16 vCPUs (AMD EPYC), summing to 72 s.", "r²SCAN+rVV10 relaxation, 3 runs (50 atoms): from 32 s (12 k-points, 11 steps) to 58 s (18 k-points, 13 steps) on 16 vCPUs (AMD EPYC), summing to 2.0 min.", "r²SCAN+rVV10 single point with band energies, 3 runs (50 atoms, 18 k-points): from 33 s (bands at 45 k-points) to 41 s (bands at 60 k-points) on 16 vCPUs, summing to 1.8 min.", "r²SCAN+rVV10+SOC single point with band energies (50 atoms, 12 k-points, bands at 17 k-points): 55 s on 16 vCPUs (AMD EPYC).", "Together these used 97 vCPU-minutes."]}}